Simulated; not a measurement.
{"formula": "SbAsTeSe2", "space_group": "R3m", "property": "Seebeck coefficient against doping and temperature", "of": {"carriers": "electrons"}, "method": {"name": "Boltzmann equation at a constant relaxation time, on r²SCAN's bands with spin–orbit coupling and without rVV10", "program": "The DFT code and BoltzTraP2 26.3.1", "known_error": "In our tests on 18 doped crystals with gaps under 1 eV in r²SCAN, it missed 76 measured coefficients by 24 μV/K in the median, and nine in ten by under 100. Our checks add no k-points between the lines that a note describes, so a value can occasionally be off by several times what they show, above all where many bands cross near an edge, as in a supercell."}, "notes": ["The undoped values hang on the gap, and the coefficient above all on the assumption that electrons and holes have the same relaxation time. At 300 K they hold only for a perfect crystal, since a real one's defects can outnumber so few carriers.", "Each mass is that of one parabolic band with as many electrons and the same conductivity or Seebeck coefficient. Those are of the electrons alone, and count the undoped crystal's own among them.", "The values without an axis are for grains of all orientations side by side.", "While one sign of carrier conducts, the coefficient depends on how the relaxation time changes with energy, and not on its length. The second set of values has scattering in proportion to the density of states, which in doped crystals missed measurements by more, nearly always falling short, and sometimes had the wrong sign.", "Doping only moves the Fermi level in the static crystal's bands, which is crude at 10²¹ per cm³. Phonon drag and polarons are left out, and whether the crystal can be so doped or so heated isn't calculated.", "The remaining notes are on the crystal's structure and ground state.", "The ground state's two gaps alone don't show whether spin–orbit coupling has inverted the bands.", "Without spin–orbit coupling, a narrow gap in r²SCAN+rVV10 of a compound of Sb, Te, Hg or Tl can be too wide as well as too narrow.", "With spin–orbit coupling a gap in r²SCAN+rVV10 is usually too narrow, unless the bands are inverted, so it needn't be nearer the real one than the gap without."], "caution": "Some of these results are doubtful; see the notes after them.", "structure": {"cell": {"a": 3.994, "c": 29.117}, "sites": [["Sb", "3a", 0, 0, 0], ["As", "3a", 0, 0, 0.2115], ["Te", "3a", 0, 0, 0.8235], ["Se", "3a", 0, 0, 0.3875], ["Se", "3a", 0, 0, 0.6035]], "relaxed_in": "r²SCAN+rVV10", "starting_structure": "a calculated one, made by putting other elements into a structure from the Materials Project or the Crystallography Open Database and relaxing it with the learned potential PET-OMat"}, "values": {"net_doping_per_cm3": [1e+18, 1e+19, 1e+20, 1e+21], "seebeck_coefficient_microvolt_per_K": {"300 K": [-223, -102, -69, null], "600 K": [-94, -200, -128, null], "900 K": [-21, -126, -190, null]}, "seebeck_coefficient_with_scattering_by_density_of_states_microvolt_per_K": {"300 K": [-147, -21, 1, null], "600 K": [-141, -77, -5, null], "900 K": [-99, -92, -28, null]}, "seebeck_coefficient_by_axis_microvolt_per_K": {"a": {"300 K": [-228, -104, -69, null], "600 K": [-132, -206, -126, null], "900 K": [-58, -150, -184, null]}, "c": {"300 K": [-194, -79, -68, null], "600 K": [111, -156, -153, null], "900 K": [157, 20, -245, null]}}, "conductivity_over_relaxation_time_1e18_per_ohm_m_s": {"300 K": [0.23, 1.7, 10, null], "600 K": [0.48, 1.4, 9.7, null], "900 K": [1.9, 2.2, 8.9, null]}, "conductivity_over_relaxation_time_by_axis_1e18_per_ohm_m_s": {"a": {"300 K": [0.29, 2.3, 14, null], "600 K": [0.61, 1.9, 13, null], "900 K": [2.3, 2.8, 12, null]}, "c": {"300 K": [0.094, 0.53, 2.6, null], "600 K": [0.23, 0.44, 2.6, null], "900 K": [0.96, 0.91, 2.9, null]}}, "undoped_seebeck_coefficient_microvolt_per_K": {"300 K": -101, "600 K": -15, "900 K": -7}, "undoped_seebeck_coefficient_with_scattering_by_density_of_states_microvolt_per_K": {"300 K": -212, "600 K": -138, "900 K": -98}, "undoped_seebeck_coefficient_by_axis_microvolt_per_K": {"a": {"300 K": -160, "600 K": -62, "900 K": -44}, "c": {"300 K": 111, "600 K": 199, "900 K": 171}}, "undoped_conductivity_over_relaxation_time_1e18_per_ohm_m_s": {"300 K": 0.023, "600 K": 0.44, "900 K": 1.9}, "undoped_conductivity_over_relaxation_time_by_axis_1e18_per_ohm_m_s": {"a": {"300 K": 0.027, "600 K": 0.54, "900 K": 2.3}, "c": {"300 K": 0.015, "600 K": 0.24, "900 K": 0.97}}, "undoped_carriers_of_each_sign_per_cm3": {"300 K": 6.5e+16, "600 K": 1.8e+18, "900 K": 1e+19}, "fermi_level_above_the_conduction_band_bottom_eV": {"300 K": [0.01, 0.11, 0.28, null], "600 K": [-0.03, 0.07, 0.25, null], "900 K": [-0.01, 0.03, 0.2, null]}, "conductivity_mass_in_electron_masses": {"300 K": [0.13, 0.17, 0.27, null], "600 K": [0.18, 0.2, 0.29, null], "900 K": [0.25, 0.26, 0.32, null]}, "seebeck_mass_in_electron_masses": {"300 K": [0.12, 0.17, 0.51, null], "600 K": [0.21, 0.25, 0.53, null], "900 K": [0.41, 0.43, 0.66, null]}, "highest_power_factor_over_relaxation_time_1e10_W_per_m_K2_s": {"300 K": 14, "600 K": 50, "900 K": 94}, "doping_at_that_power_factor_per_cm3": {"300 K": 6e+20, "600 K": 7e+20, "900 K": 9e+20}, "seebeck_coefficient_at_that_power_factor_microvolt_per_K": {"300 K": -57, "600 K": -98, "900 K": -124}, "with_a_coefficient_of_at_least_100_microvolt_per_K": {"highest_power_factor_over_relaxation_time_1e10_W_per_m_K2_s": {"300 K": 1.7, "600 K": 43}, "doping_at_that_power_factor_per_cm3": {"300 K": 1e+19, "600 K": 6e+20}, "seebeck_coefficient_at_that_power_factor_microvolt_per_K": {"300 K": -100, "600 K": -100}}, "gap_of_these_bands_eV": 0.16}, "ground_state": {"method": "r²SCAN+rVV10", "program": "dft", "energy_above_hull_meV_per_atom": 6, "magnetic_order": "none"}, "notes_on_the_results": {"notes": ["The undoped crystal's own electrons and holes change the coefficient by 10 μV/K or more up to 10¹⁹ per cm³ at 600 K and up to 10¹⁹ at 900 K, and the second set's often at heavier doping and lower temperature too. Those values hang on the gap, and on giving electrons and holes the same relaxation time. r²SCAN usually makes a gap too narrow. HSE06 gives these bands a gap of 0.32 eV.", "The bands have a gap of 0.16 eV, against a gap of 0.30 eV without spin–orbit coupling.", "Within 0.3 eV of their bottom, the conduction bands have minima at Γ (one valley).", "The sums count the calculated bands' states within 1.2 eV of the band edges, with BoltzTraP2's limit on the Fermi function's argument (fd._FD_XMAX) set to 60. For the second set, our script finds the mean squared velocity at each energy in bins of 0.005 meV, on up to eight randomly shifted k-meshes.", "BoltzTraP2 interpolated the bands from 1,709 k-points that symmetry leaves distinct, and misses further points near the edges by about 1 meV. The crystal's lattice planes lie up to 9.7 Å apart, so each k-point near a band edge was put on a line of 16 across the zone, at right angles to those planes. As a check, the sums were repeated with lines of half as many, and with a Fourier series that is smoother from one line to the next, and on a coarser mesh of the interpolated bands, each time with other random shifts. That changes the given tables of Seebeck coefficients and conductivities by 4% or less, with a coefficient's size taken as at least 86 μV/K and at most 500.", "A null Seebeck coefficient at one doping is where the Fermi level would lie over 0.5 eV beyond the gap, which wasn't calculated.", "The highest power factor is sought among the dopings of 10¹⁷ to 10²¹ per cm³ that give the coefficient the carriers' own sign, and leave the Fermi level within 0.5 eV of the gap. At 300, 600 and 900 K it is still rising at one of those limits. At 300 and 600 K its coefficient is under 100 μV/K in size, so the carriers' own conduction of heat would leave a poor thermoelectric."]}, "run_times": {"this_property": ["r²SCAN single point, 2 runs (5 atoms): 6 s (100 k-points) and 8 s (392 k-points) on 4 vCPUs (AMD EPYC).", "r²SCAN single point with band energies, 3 runs (5 atoms, 200 k-points): from 6 s (bands at 3 k-points) to 18 s (bands at 104 k-points) on 4 vCPUs (AMD EPYC), summing to 32 s.", "r²SCAN+SOC single point with band energies, 3 runs (5 atoms, 169 k-points): from 12 s (bands at 48 k-points) to 19 s (bands at 131 k-points) on 16 vCPUs (AMD EPYC), summing to 48 s.", "r²SCAN+SOC single point with band energies (5 atoms, 169 k-points, bands at 14 k-points): 17 s on 4 vCPUs (AMD EPYC).", "r²SCAN+SOC single point with band energies, 6 runs (5 atoms, 169 k-points): from 2.7 min (bands at 240 k-points) to 4.9 min (bands at 241 k-points) on 4 vCPUs (Intel Xeon), summing to 21 min.", "BoltzTraP2, band interpolation and Boltzmann transport, 4 runs (5 atoms, 10 bands): from 95 s to 3.1 min (both of those: 1,709 irreducible k-points) on 4 vCPUs (Intel Xeon), summing to 9.3 min.", "BoltzTraP2, band interpolation and search for valleys (5 atoms, 10 bands, 273 irreducible k-points): 17 s on 4 vCPUs (Intel Xeon).", "Together these used 2.3 vCPU-hours."]}}